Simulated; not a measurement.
{"formula": "LaNp4O12", "space_group": "C2/m", "property": "band gap", "method": {"name": "HSE06, without phonons or spin–orbit coupling", "program": "dft", "known_error": "We have no test on such magnets, and in our tests on four magnetic dioxides of actinides HSE06 missed the measured gap by 0.3 eV on average."}, "notes": ["The least direct gap is taken within one spin.", "HSE06's band edges were sought on its k-mesh, at points where the ground state's bands lie at or near their edges, and where its own levels pointed to a narrower gap. So a place that symmetry doesn't fix is usually taken from those bands, and is only rough.", "HSE06 with spin–orbit coupling isn't set up here for magnets.", "Spin–orbit coupling, which is left out, splits a partly filled f shell, and may change this gap markedly.", "Coordinates of k are in the reciprocal axes of the conventional cell.", "The remaining notes are on the crystal's structure and ground state.", "A partly filled 5f shell has several states in r²SCAN, and a calculation can end in one that is up to 0.1 eV per atom above the lowest, with another gap and another ranking of the magnetic orders. An order of the 5f electrons can distort a crystal far more here than it really does: in our tests it strained a cubic one by 3.5%.", "The ground state's moments on neptunium are the spins alone, without the orbital moments that spin–orbit coupling brings. The real moments on neptunium, and their order, may be quite different, or they may vanish.", "r²SCAN can give a metal moments that are too large, or that the real one lacks, and can choose the wrong order."], "caution": "Some of these results are doubtful; see the notes after them.", "values": {"band_gap_eV": 1.98, "gap_type": "indirect", "valence_top_at": "near k = (0.4, 0.67, 0)", "conduction_bottom_at": "near k = (0.6, 0.33, −0.5)", "least_direct_gap_eV": 2.04, "least_direct_gap_at": "near k = (0.6, 0.33, −0.25)", "band_gap_with_spin_orbit_eV": null}, "structure": {"cell": {"a": 8.266, "b": 11.773, "c": 7.161, "beta": 122.89}, "sites": [["La", "2a", 0, 0, 0], ["Np", "2c", 0, 0, 0.5], ["Np", "2d", 0, 0.5, 0.5], ["Np", "4e", 0.25, 0.25, 0], ["O", "4g", 0, 0.2802, 0], ["O", "4i", 0.3029, 0, 0.5573], ["O", "8j", 0.0672, 0.1155, 0.75], ["O", "8j", 0.1971, 0.377, 0.7893]], "relaxed_in": "r²SCAN", "starting_structure": "a calculated one from the Alexandria database"}, "ground_state": {"method": "r²SCAN", "program": "dft", "energy_above_hull_meV_per_atom": 73, "band_gap_eV": 0.0, "band_gap_with_spin_orbit_eV": 0.0, "magnetic_order": "ferromagnetic", "kind_of_order_is_decided_in_this_method": false}, "notes_on_the_results": {"notes": ["Both edges belong to the majority spin.", "HSE06's state is the lower of two that were found with the d or f orbitals filled differently, by 13 meV per atom.", "The structure was relaxed as a metal's, since r²SCAN leaves it no gap.", "The remaining notes are on the crystal's structure and ground state.", "The crystal's relaxation began in space group I4/mmm with 17 atoms in the primitive cell, and didn't keep that symmetry.", "The magnetic order is undecided, since an order that lay near or below parallel spins in rougher runs has no final run on this structure.", "r²SCAN puts the filled 5f levels of neptunium too high and the empty ones too low, which can close a gap, and then makes its magnetic order unreliable. Such salts are usually insulators, so the real crystal may well have a gap."]}, "run_times": {"this_property": ["HSE06 single point with band energies (17 atoms, 60 k-points, bands at 8 k-points, spin-polarised): 14 min on 16 vCPUs (Intel Xeon).", "HSE06 single point with band energies (17 atoms, 60 k-points, bands at 8 k-points, spin-polarised): 20 min on 32 vCPUs (Intel Xeon).", "PBEsol+U single point, 2 runs (17 atoms, 2×2×2 k-mesh, spin-polarised): 22 to 55 s each on 4 vCPUs (Intel Xeon).", "PBEsol+U search for the lowest filling of the orbitals (17 atoms, 2×2×2 k-mesh, spin-polarised, light settings): 4.2 min on 4 vCPUs (Intel Xeon).", "Together these used 15 vCPU-hours."]}}